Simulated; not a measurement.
{"formula": "YNiIrSi2", "space_group": "I-4m2", "property": "magnetic moments under pressure", "method": {"name": "r²SCAN, from cells of slightly less and more volume with the shape and atoms relaxed, at 0 K", "program": "dft", "known_error": "In our tests of r²SCAN on three strongly magnetic metals, the net moment's fall with pressure was within 12% of the measured one in two of them, but three times too small in YFe₂, and in 29 crystals whose d ln m/d ln V was 1 or more, another meta-GGA found no magnetic order in half, and typically differed by a factor of two in the rest."}, "notes": ["The values leave out spin–orbit coupling."], "caution": "The crystal's structure or ground state is in some doubt; see the notes after the results.", "structure": {"cell": {"a": 3.975, "c": 9.921}, "sites": [["Y", "2a", 0, 0, 0], ["Ni", "2c", 0, 0.5, 0.25], ["Ir", "2d", 0, 0.5, 0.75], ["Si", "4e", 0, 0, 0.3782]], "relaxed_in": "r²SCAN", "starting_structure": "a calculated one from the Open Quantum Materials Database"}, "values": {"log_moment_slope_with_log_volume": 3.18, "hydrostatic_bulk_modulus_GPa": 159}, "ground_state": {"method": "r²SCAN", "program": "dft", "energy_above_hull_meV_per_atom": 35, "magnetic_order": "antiferromagnetic"}, "notes_on_the_results": {"notes": ["With 2% less and more volume (steps of 0.02 in ln V), and the shape and atoms relaxed, in the same magnetic order, the pressure changes by +3.31 and −3.04 GPa, which is a bulk modulus of 159 GPa. Each 1% of volume changes a by 0.37% and c by 0.25%.", "The integral of the spin density's size, which is 0.14 μB per atom, changes by −6.72% when squeezed and by +5.99% when stretched, so d ln m/d ln V is 3.18.", "The remaining notes are on the crystal's structure and ground state.", "DFT often gives a metal weak moments that the real one lacks, so this one's may not be real."]}, "run_times": {"this_property": ["r²SCAN relaxation in a fixed cell, 7 runs (10 atoms, 588 k-points, spin-polarised): from 20 s (1 step) to 49 s (2 steps) on 16 vCPUs (AMD EPYC), summing to 3.8 min."]}}